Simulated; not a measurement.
{"material": "amorphous SiO₂/largely crystalline HfO₂ with an oxide layer of 75% B and 25% Ce", "family": "dipole layers between amorphous silica and largely crystalline hafnia", "design": {"dopant": "B", "codopant": "Ce", "share": 25}, "added_cations_1e14_per_cm2": {"B": 5.44, "Ce": 1.81}, "method": "Learned potentials made this structure. NEP89 quenched the two films, and PET-MAD relaxed them, and then, with every mass set to 25 u, melted the middle of the stack at 5000 K, held it at 3200 K for 4.5 ps, cooled it to 1400 K in 9 ps and then to 100 K, and relaxed it. r²SCAN at 500 eV (PAW, Γ point, dipole correction) then relaxed it for up to 12 steps, towards 0.12 eV/Å. Atoms tagged 0 stayed where the potentials put them, and those tagged 2 moved as one body. The undoped stacks' and crystalline oxides' values were calculated beforehand in the DFT code, with the same PAW files. A threshold shift is the vacuum step of a blank, which is the same stack with a layer of HfO₂, less this stack's.", "check_against_measurements": "This method missed its check: for six elements, differences between mean shifts were 0.32 V off, where 0.25 was allowed and predicting no change gives 0.44. That supports a large change's direction, and not its size. The other quantities are unchecked. No measured shift was compared for B. No measured shift was compared for Ce.", "limits": "There is no silicon channel, gate metal or fixed charge, and the layer was put at the interface by hand. The potentials have no explicit long-range electrostatics. PET-MAD's energies favour large dipoles more than r²SCAN's do, so it probably exaggerates differences between layers. The slab's free faces can set its gap. The melt's height is fixed by an assumed volume for each oxide, which the added thickness mostly repeats.", "note": "This is one small glass. Its step scatters from glass to glass by 0.6 to 1.2 V, depending on the layer, so only the mean of many is a prediction. A state's shares are as the DFT code divides it among the atoms, and another division would give other shares.", "zero_of_the_shifts": "The blank only adds HfO₂ to HfO₂, which should shift nothing, yet its vacuum step lies 0.26 ± 0.05 V from that of the stack with no layer, for an unknown cause. So the zero of these shifts is unsure by about that much, and those from the blank were mostly more negative than the measured ones.", "threshold_shift_of_all_cells_V": {"mean": -0.508, "standard_error": 0.073, "cells": 122, "mean_from_the_stack_with_no_layer": -0.241}, "r2SCAN": {"vacuum_step_hafnia_less_silica_eV": 0.523, "slab_gap_eV": 0.506, "highest_filled_state_shares": {"O": 0.95, "Si": 0.0, "Hf": 0.05, "B": 0.0, "Ce": 0.0}, "lowest_empty_state_shares": {"O": 0.03, "Si": 0.0, "Hf": 0.0, "B": 0.0, "Ce": 0.97}, "threshold_shift_V": -1.906, "largest_force_left_eV_per_angstrom": 0.104, "dopants": {"B": {"effective_coordination_number": 2.89, "oxygen_bond_angstrom": 1.366, "share_of_its_oxygens_on_Si": 0.33, "share_of_its_oxygens_on_Hf": 0.56}, "Ce": {"effective_coordination_number": 4.05, "oxygen_bond_angstrom": 2.157, "share_of_its_oxygens_on_Si": 0.25, "share_of_its_oxygens_on_Hf": 0.38}}, "Si_O_Si_bridges": 41, "oxygens_on_one_Si": 14, "O_O_bonds": 0}, "structure_from_the_learned_potentials": {"cell_angstrom": [10.5, 10.5, 29.0], "elements": "O O O O O O O O Si O Si O O O Si O Si O O Si O Si O O Si Si Si O O O Si O O O Si O Si O O O Si O O O O O O O O Si Si Si Si O Si O O O O Si O O Si O Si O Si O O O Si Si Hf O O Hf Hf O O O O Hf O O O O O Hf O Hf O O O O Hf O O Hf O Hf O Hf O O O O O O Hf O O O O Hf Hf Hf O Hf O O Hf O O O Hf O Hf O O O Hf Hf O O Hf O Hf O O O Hf O Hf O O O O B O O B O O B Ce O O O B B O O O B Ce", "tags": "001010101101101100101000000111100101010101101000101000101111001110101011212122221212212111121121211212122211222212112122112122122122112111121211111111111111111111111", "positions_angstrom": [[5.346, 7.885, 5.588], [6.791, 5.822, 5.989], [3.861, 9.814, 12.454], [0.037, 2.566, 6.804], [5.716, 5.383, 15.569], [3.437, 4.273, 8.223], [5.335, 0.211, 14.711], [1.665, 0.792, 5.836], [4.244, 6.768, 11.427], [4.464, 2.949, 9.892], [1.586, 2.216, 6.598], [6.982, 4.562, 9.697], [1.472, 9.043, 11.475], [2.336, 8.826, 7.335], [7.205, 10.479, 9.513], [1.789, 3.239, 10.113], [7.77, 0.373, 6.437], [4.191, 5.452, 5.965], [8.102, 7.023, 10.852], [1.474, 7.513, 7.811], [1.584, 10.33, 13.793], [8.383, 5.905, 6.258], [7.542, 0.557, 8.033], [5.347, 9.317, 7.785], [9.937, 8.491, 6.048], [5.214, 8.133, 8.9], [2.143, 9.734, 5.974], [1.6, 3.481, 12.671], [2.528, 4.53, 14.566], [4.429, 7.992, 10.26], [2.284, 10.161, 12.351], [5.153, 6.782, 7.984], [8.458, 3.424, 8.124], [2.24, 1.099, 11.57], [2.932, 2.97, 9.038], [7.954, 10.311, 14.661], [5.375, 6.476, 6.387], [6.077, 3.718, 11.988], [8.534, 5.994, 7.884], [2.66, 6.72, 11.706], [9.028, 3.075, 6.626], [8.602, 0.278, 10.284], [9.643, 5.038, 10.088], [8.937, 9.77, 6.138], [0.057, 6.785, 11.716], [9.098, 7.178, 5.512], [3.725, 9.862, 5.533], [1.899, 6.135, 7.032], [5.985, 0.495, 10.386], [8.52, 4.809, 8.994], [9.078, 1.108, 11.598], [2.922, 4.879, 6.792], [5.168, 9.394, 6.156], [10.449, 7.977, 7.503], [7.513, 3.627, 12.8], [0.84, 8.941, 5.27], [6.891, 8.669, 9.546], [10.329, 2.035, 11.262], [4.702, 5.458, 10.622], [1.37, 2.456, 11.465], [6.382, 10.398, 5.723], [2.355, 1.893, 7.985], [1.394, 7.478, 11.059], [1.128, 0.429, 16.36], [5.566, 4.098, 10.46], [8.192, 1.866, 5.929], [1.03, 0.92, 14.875], [2.261, 3.598, 6.001], [1.517, 7.323, 9.424], [8.988, 4.465, 5.774], [9.216, 5.944, 11.386], [5.481, 4.296, 18.871], [3.928, 2.424, 23.305], [6.789, 7.39, 20.105], [2.639, 4.177, 23.675], [5.839, 7.591, 18.426], [1.263, 4.176, 22.206], [0.14, 9.427, 21.909], [7.92, 5.92, 21.715], [7.915, 9.421, 21.714], [8.743, 3.4, 17.422], [3.925, 9.424, 23.306], [3.227, 7.068, 15.176], [5.394, 5.925, 21.908], [5.079, 7.674, 23.726], [7.426, 3.558, 14.396], [2.666, 9.425, 21.723], [2.591, 2.48, 19.67], [1.508, 4.203, 20.096], [0.593, 7.785, 18.169], [6.652, 4.323, 20.031], [7.884, 7.673, 23.667], [9.204, 1.182, 18.938], [2.421, 7.003, 17.762], [1.262, 7.677, 22.207], [10.268, 5.967, 18.594], [2.634, 0.675, 23.677], [3.112, 9.363, 19.706], [1.569, 7.597, 20.066], [3.93, 5.924, 23.303], [4.011, 0.866, 19.716], [6.514, 4.176, 22.2], [5.733, 8.233, 16.247], [10.325, 7.677, 23.73], [5.081, 4.175, 23.728], [2.636, 7.677, 23.679], [1.854, 2.293, 14.71], [9.22, 4.059, 19.796], [9.173, 9.424, 23.298], [2.67, 5.928, 21.722], [0.143, 2.427, 21.909], [5.389, 9.427, 21.91], [1.494, 0.689, 20.089], [9.175, 2.426, 23.299], [5.048, 6.992, 14.783], [7.398, 4.535, 16.201], [5.076, 0.676, 23.73], [0.124, 4.042, 18.189], [7.883, 0.677, 23.663], [10.323, 0.676, 23.727], [2.09, 5.726, 16.113], [5.084, 7.022, 12.757], [7.886, 4.178, 23.676], [4.147, 7.662, 19.677], [6.506, 0.676, 22.198], [7.917, 2.434, 21.715], [0.445, 0.504, 18.219], [0.146, 5.928, 21.914], [10.328, 4.174, 23.729], [1.811, 9.46, 18.27], [1.26, 0.676, 22.205], [9.175, 5.924, 23.301], [0.344, 7.018, 16.127], [7.324, 6.02, 17.957], [6.509, 7.676, 22.197], [4.142, 3.762, 19.612], [2.898, 5.891, 19.402], [9.22, 7.999, 19.356], [7.458, 9.001, 18.011], [2.668, 2.422, 21.723], [8.397, 6.032, 19.645], [5.391, 2.427, 21.91], [7.927, 2.608, 19.228], [2.261, 4.617, 17.797], [9.926, 1.163, 14.612], [1.248, 2.346, 18.16], [5.089, 9.769, 18.558], [7.362, 8.151, 10.897], [9.759, 9.355, 17.604], [9.271, 10.454, 12.709], [5.275, 0.432, 19.321], [4.836, 5.715, 18.392], [7.0, 8.851, 11.952], [2.002, 3.45, 14.002], [6.516, 10.244, 16.284], [8.699, 5.946, 15.61], [6.215, 3.336, 17.773], [7.947, 2.113, 12.226], [8.736, 8.842, 18.388], [9.988, 5.928, 15.936], [0.182, 4.727, 16.15], [6.427, 1.017, 19.717], [8.54, 4.883, 12.412], [9.058, 0.287, 14.042], [5.811, 0.074, 12.597]]}, "structure_after_r2SCAN": {"cell_angstrom": [10.5, 10.5, 29.0], "elements": "O O O O O O O O Si O Si O O O Si O Si O O Si O Si O O Si Si Si O O O Si O O O Si O Si O O O Si O O O O O O O O Si Si Si Si O Si O O O O Si O O Si O Si O Si O O O Si Si Hf O O Hf Hf O O O O Hf O O O O O Hf O Hf O O O O Hf O O Hf O Hf O Hf O O O O O O Hf O O O O Hf Hf Hf O Hf O O Hf O O O Hf O Hf O O O Hf Hf O O Hf O Hf O O O Hf O Hf O O O O B O O B O O B Ce O O O B B O O O B Ce", "tags": "001010101101101100101000000111100101010101101000101000101111001110101011212122221212212111121121211212122211222212112122112122122122112111121211111111111111111111111", "positions_angstrom": [[5.346, 7.885, 5.588], [6.791, 5.822, 5.989], [3.872, 9.844, 12.328], [0.037, 2.566, 6.804], [5.705, 5.361, 15.355], [3.437, 4.273, 8.223], [5.323, 0.279, 14.559], [1.665, 0.792, 5.836], [4.188, 6.705, 11.316], [4.459, 2.893, 9.846], [1.586, 2.216, 6.598], [6.966, 4.567, 9.664], [1.492, 9.024, 11.347], [2.336, 8.826, 7.335], [7.155, 10.437, 9.481], [1.79, 3.286, 10.099], [7.77, 0.373, 6.437], [4.191, 5.452, 5.965], [8.03, 7.068, 10.95], [1.474, 7.513, 7.811], [1.57, 10.274, 13.642], [8.383, 5.905, 6.258], [7.542, 0.557, 8.033], [5.347, 9.317, 7.785], [9.937, 8.491, 6.048], [5.214, 8.133, 8.9], [2.143, 9.734, 5.974], [1.288, 3.344, 12.644], [2.555, 4.471, 14.306], [4.329, 7.955, 10.187], [2.29, 10.147, 12.216], [5.153, 6.782, 7.984], [8.458, 3.424, 8.124], [2.216, 1.094, 11.45], [2.932, 2.97, 9.038], [7.996, 10.535, 14.669], [5.375, 6.476, 6.387], [6.042, 3.653, 11.909], [8.534, 5.994, 7.884], [2.618, 6.656, 11.668], [9.028, 3.075, 6.626], [8.549, 0.112, 10.268], [9.613, 5.088, 10.096], [8.937, 9.77, 6.138], [0.014, 6.815, 11.713], [9.098, 7.178, 5.512], [3.725, 9.862, 5.533], [1.899, 6.135, 7.032], [5.944, 0.537, 10.303], [8.52, 4.809, 8.994], [9.064, 1.044, 11.49], [2.922, 4.879, 6.792], [5.168, 9.394, 6.156], [10.449, 7.977, 7.503], [7.494, 3.583, 12.699], [0.84, 8.941, 5.27], [6.813, 8.65, 9.581], [10.295, 1.907, 10.963], [4.634, 5.394, 10.51], [1.274, 2.407, 11.355], [6.382, 10.398, 5.723], [2.355, 1.893, 7.985], [1.368, 7.444, 11.03], [1.147, 0.331, 16.179], [5.546, 4.066, 10.392], [8.192, 1.866, 5.929], [1.106, 0.895, 14.728], [2.261, 3.598, 6.001], [1.484, 7.26, 9.404], [8.988, 4.465, 5.774], [9.166, 5.978, 11.403], [5.434, 4.221, 18.629], [3.886, 2.362, 23.048], [6.767, 7.324, 19.846], [2.597, 4.115, 23.418], [5.809, 7.511, 18.202], [1.221, 4.114, 21.948], [0.099, 9.364, 21.652], [7.878, 5.857, 21.457], [7.873, 9.359, 21.457], [8.707, 3.345, 17.197], [3.883, 9.362, 23.049], [3.251, 7.018, 14.962], [5.352, 5.863, 21.65], [5.037, 7.612, 23.469], [7.37, 3.41, 14.272], [2.625, 9.362, 21.465], [2.549, 2.422, 19.422], [1.47, 4.142, 19.833], [0.569, 7.71, 17.878], [6.616, 4.272, 19.772], [7.843, 7.611, 23.41], [9.128, 1.092, 18.684], [2.397, 6.932, 17.504], [1.22, 7.615, 21.95], [10.234, 5.905, 18.326], [2.592, 0.612, 23.42], [3.06, 9.281, 19.47], [1.55, 7.517, 19.798], [3.889, 5.862, 23.046], [3.958, 0.796, 19.459], [6.472, 4.114, 21.943], [5.765, 8.242, 16.008], [10.284, 7.615, 23.473], [5.039, 4.113, 23.47], [2.595, 7.615, 23.421], [2.053, 2.191, 14.565], [9.196, 4.0, 19.557], [9.132, 9.362, 23.041], [2.629, 5.866, 21.464], [0.101, 2.364, 21.652], [5.348, 9.364, 21.653], [1.447, 0.627, 19.839], [9.133, 2.363, 23.042], [5.066, 6.972, 14.582], [7.374, 4.493, 16.038], [5.035, 0.614, 23.472], [0.098, 3.98, 17.947], [7.842, 0.615, 23.406], [10.282, 0.613, 23.47], [2.1, 5.65, 15.877], [5.122, 6.946, 12.572], [7.844, 4.116, 23.419], [4.12, 7.605, 19.423], [6.465, 0.614, 21.94], [7.875, 2.371, 21.458], [0.398, 0.434, 18.017], [0.104, 5.865, 21.657], [10.286, 4.112, 23.472], [1.755, 9.38, 18.053], [1.218, 0.614, 21.948], [9.133, 5.861, 23.044], [0.333, 6.928, 15.853], [7.32, 5.974, 17.704], [6.467, 7.614, 21.94], [4.108, 3.68, 19.373], [2.859, 5.829, 19.166], [9.215, 7.939, 19.11], [7.431, 8.944, 17.816], [2.627, 2.36, 21.466], [8.388, 5.97, 19.412], [5.349, 2.364, 21.652], [7.896, 2.545, 19.014], [2.258, 4.534, 17.549], [10.033, 1.296, 14.458], [1.186, 2.272, 17.92], [5.045, 9.725, 18.261], [7.283, 8.188, 10.987], [9.714, 9.291, 17.337], [9.266, 10.486, 12.68], [5.21, 0.384, 19.04], [4.805, 5.645, 18.15], [6.9, 8.948, 11.984], [1.977, 3.362, 13.862], [6.507, 10.223, 16.202], [8.701, 5.835, 15.332], [6.167, 3.274, 17.526], [7.965, 2.117, 12.049], [8.725, 8.779, 18.156], [9.989, 5.826, 15.666], [0.195, 4.637, 15.899], [6.369, 0.978, 19.385], [8.481, 4.87, 12.368], [9.1, 0.424, 13.99], [5.746, 0.273, 12.524]]}, "run_times": ["melt and quench of 2 cells with the learned potential PET-MAD, 64 runs (165 atoms): 2,127 to 4,550 s each on 4 vCPUs (AMD EPYC, Intel Xeon).", "r²SCAN relaxation, 126 runs (165 atoms): 375 to 9,217 s each on 16 vCPUs (AMD EPYC, Intel Xeon).", "HSE06 single point, 3 runs (165 atoms): 893 to 955 s each on 16 vCPUs (Intel Xeon).", "r²SCAN relaxation, with no result as it passed its time limit: 21,604 s on 16 vCPUs (Intel Xeon)."]}